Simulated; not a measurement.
{"formula": "CsRbTe5", "space_group": "Cm", "property": "refractive index and optical absorption", "method": {"name": "r²SCAN+rVV10 by independent particles, moved to HSE06's gap, without excitons, local fields, phonons or spin–orbit coupling", "program": "dft", "known_error": "In our tests on 54 crystals with direct gaps over 1.2 eV, it missed the refractive index measured below the gap by 3% on average, while Abbe numbers were about a quarter too high, and absorption near the edge was often only half the measured."}, "notes": ["If p, d or f levels of Te form a band edge, spin–orbit coupling mixes them, which can brighten a weak or forbidden transition, though not one that parity forbids, and can shrink the spread between polarisations.", "The remaining notes are on the crystal's structure and ground state.", "Without spin–orbit coupling, a narrow gap in r²SCAN+rVV10 of a compound of Sb, Te, Hg or Tl can be too wide as well as too narrow."], "caution": "Some of these results are doubtful; see the notes after them.", "structure": {"cell": {"a": 11.929, "b": 9.25, "c": 5.778, "beta": 117.54}, "sites": [["Cs", "2a", 0, 0, 0], ["Rb", "2a", 0.3617, 0, 0.7152], ["Te", "2a", 0.6808, 0, 0.3587], ["Te", "4b", 0.0901, 0.2658, 0.6014], ["Te", "4b", 0.2742, 0.2619, 0.122]], "relaxed_in": "r²SCAN+rVV10", "starting_structure": "a calculated one from the Open Quantum Materials Database"}, "values": {"refractive_index_at_long_wavelengths": 3.29, "electronic_permittivity": 10.9, "refractive_index_at_589_nm": 3.81, "refractive_index_at_589_nm_by_polarisation": {"nearly perpendicular to the bc plane": 2.09, "along b": 4.5, "at 8° from c": 4.83}, "birefringence_at_long_wavelengths": 0.611, "birefringence_at_589_nm": 2.738, "abbe_number": null, "onset_of_direct_absorption_at_1_per_μm_eV": 1.3, "onset_above_band_gap_eV": 0.34, "onset_of_direct_absorption_at_10_per_μm_eV": 1.41, "direct_absorption_at_589_nm_per_μm": 25, "efficiency_of_an_ideal_solar_cell_0.5_μm_thick_by_direct_absorption_percent": 22.0}, "ground_state": {"method": "r²SCAN+rVV10", "program": "dft", "energy_above_hull_meV_per_atom": 4, "magnetic_order": "none"}, "notes_on_the_results": {"notes": ["Every transition is moved up by 0.40 eV, which makes the least direct gap 1.23 eV, as in HSE06. The band gap in HSE06 is 0.96 eV, and without phonons nothing is absorbed between the two.", "The transition across r²SCAN+rVV10's least direct gap, at Γ, is forbidden or nearly so: its Kane energy 2|p|²/m is under 0.01 eV. The first transition at that point whose mean Kane energy is 1 eV or more lies 0.51 eV higher.", "Some polarisation reaches 1 per μm at 1.29 eV, and at 1.49 eV all of them do, a spread of 0.20 eV. The first polarisation lies at 44° from a and the last at 18° from c, 89° apart.", "Up to 8 eV, the mean ε₂, smoothed by 0.1 eV, has peaks of 17 at 2.6 eV, 8.1 at 3.8 eV and 5.0 at 5.8 eV.", "Light of 589 nm lies above the direct gap, so the index there is the real part of a complex one, which we haven't tested and which can change fast with the wavelength. The mean index doesn't rise from 656 nm to 486, where it is 3.74 and 3.48, so it has no Abbe number.", "The mean indices, the absorption, its onsets and the efficiency are from n and k averaged over the three principal polarisations, whose permittivities are the eigenvalues of the complex tensor. The electronic permittivity is the mean of those eigenvalues in the static limit, and so needn't be the mean index squared. At 589 nm the three polarisations have indices of 2.11, 4.50 and 4.81, and coefficients 4πk/λ of 42, 22 and 11 per μm. The principal polarisations aren't all linear here, so their indices differ from those of linear ones, which give the birefringence. The onsets that are given for single polarisations are for linear ones, which needn't be these. Where the polarisations differ much, a real film or powder can be far from their mean, depending on its grains' size and orientation.", "Sunlight (AM1.5G) offers 50.4 mA/cm² above the band gap of 0.96 eV, of which a film 500 nm thick on a mirror, with no reflection at its front, absorbs 35.9 by direct transitions. With only the radiative loss of a perfect absorber with that gap, a film's efficiency would be 22.0%.", "Spin–orbit coupling, which is left out, narrows the least direct gap by 0.07 eV, and may move the onsets by as much.", "The onsets share the error of HSE06's gap. In our tests on 27 semiconductors to which it gave under 1 eV, HSE06 missed the measured gap by 0.2 eV on average."]}, "run_times": {"this_property": ["HSE06 single point with band energies (7 atoms, 75 k-points, bands at 8 k-points): 21 s on 16 vCPUs (AMD EPYC).", "r²SCAN+rVV10 single point with independent-particle optics (7 atoms, 120 k-points, 60-point k-mesh for the optics, 97 bands, k·p interpolation between the k-points): 2.8 min on 4 vCPUs (Intel Xeon).", "r²SCAN+rVV10 single point with independent-particle optics (7 atoms, 120 k-points, 1 k-point for the optics, 13 empty bands): 76 s on 4 vCPUs (Intel Xeon).", "Together these used 22 vCPU-minutes."]}}